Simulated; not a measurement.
{"property": "core-level binding energies and their shifts (XPS)", "surface": "bare C54-TiSi₂(001)", "species": "Hf(NMe2)4 (tetrakis(dimethylamido)hafnium), adsorbed whole. 2 of its N are each bonded to 1 Ti of the surface; its Hf is bonded to 2 Si of the surface.", "structure_from": "r²SCAN+rVV10 in our DFT code relaxed it, after a search with a learned potential. It's the lowest structure found in which the adsorbate stays whole, and its reactions, which may lead lower, weren't searched for. In that functional it lies at -3.47 eV from the clean slab and the free adsorbate.", "series": ["Core levels after adsorption of compounds of Hf on bare C54-TiSi₂(001), changing the ligands", "Core levels after adsorption of the compounds M(NMe2)4 on bare C54-TiSi₂(001), changing the central atom M", "Core levels after adsorption of Hf(NMe2)4 on bare silicides and aluminides, changing the compound"], "slab": "The slab was cut from the bulk crystal, with 4 atomic layers. The lowest 2 are held at the bulk's places. Here its cell has 32 Ti, 64 Si, Hf, 8 C, 4 N and 24 H in all, on 1.57 nm², which makes 0.64 of the added species per nm². This four-layer slab takes a slight (2×1) distortion, which is calculated and not a measured one. The clean face is metastable, as a rearranged form of a slab of 96 atoms lies about 1.1 eV lower in r²SCAN+rVV10.", "definition": "A binding energy is the energy that takes one electron out of that atom's core shell, with the other electrons relaxed and the nuclei held, as in the main line of an X-ray photoelectron spectrum (XPS). It counts from the Fermi level. For a shift from a gas, the clean face's work function is added. A shift is this line less the other, so that a positive one is a higher binding energy. Its initial-state part is the change in the depth of the shell's Kohn–Sham level without a hole, and its final-state part is the rest, which is negative where the hole is better screened. Satellites, multiplets and vibrations are left out.", "method": "Plane-wave PAW DFT in VASP 6.6.1, in r²SCAN, RPBE and PBEsol, all on that one structure, with a cutoff of 450 eV, real-space projectors, Gaussian smearing of 0.15 eV, a Γ-centred 3×3 mesh, and the Coulomb kernel cut off across the vacuum. The PAW files are Ti_sv, Si_GW, Hf_sv_GW, C, N_GW and H. Each energy is the difference of two self-consistent total energies, with and without the hole (ΔSCF). The hole is spherical and has no spin, and the rest of the core is frozen. The runs have no spin. The electron goes to the Fermi level. Our own classical correction, for a charge and its mirror image with the calculated dipole, takes out the repulsion of the hole's periodic images. Charges are Bader's, from critic2, and count the hole's own. They're only a rough guide to a shift, since a hole makes its atom's basin swell, and the border between two atoms of one element moves easily. So a species' gain of Bader electrons overstates what the hole draws from the slab, most of all where its atom is bonded to the surface. A bond here is a distance within about 0.4 Å of the sum of two covalent radii.", "scale": "The calculation gives only differences, so each functional is made to match one measured line of each element, which no shift depends on: Hf 4f7/2 at 14.2 eV from the Fermi level in hafnium (as given by the X-Ray Data Booklet); N 1s at 405.52 eV in NH3 gas (as given by Jana and Herbert, 2023); C 1s at 290.84 eV in CH4 gas (as given by Wang and Chong, 2025); Ti 2p3/2 at 453.8 eV from the Fermi level in titanium (as given by the X-Ray Data Booklet); Si 2p3/2 at 107.1 eV in SiH4 gas (our estimate from the 107.3 eV that Ozaki et al., 2016 give for Si 2p, which we take for the doublet's centre).", "known_errors": "Our lab check was on faces of metals, clean and with atoms or small molecules. r²SCAN missed 19 measured shifts of the substrate's own top atoms by 0.07 eV on average, or 20% of their mean size (RPBE by 0.06 eV and PBEsol by 0.06 eV), and by 0.1 at most, and had the right sign in 15 of the 15 of 0.2 eV or more. It missed 34 binding energies by 0.20 eV on average, or 0.05% (RPBE by 0.26 eV and PBEsol by 0.27 eV), and by 0.7 at most. In a change of those from one species or surface to another it missed by 0.29 eV, or 23% of the changes' mean size. That met our own marks. It had no case like this one, with such a species on this sort of substrate, so these values' errors may be larger. A transition metal's own line in a compound is less sure: r²SCAN missed 6 measured shifts of Ti, Cr, Fe and Co between gases by 0.45 eV on average, or 18% (HSE06 by 0.30 eV). The scale of Hf and Ti is set in a metallic crystal, and carries over to other materials less well. On such scales r²SCAN's binding energies of gases were off from measurements by -0.1 to +0.1 eV for Sn, -1.2 to -0.3 eV for Ti, -1.1 to -0.3 eV for Cr, +0.3 to +0.4 eV for Fe and +0.2 to +0.9 eV for Co (at most 0.3%), and no other element was tested. A distance between such a line and another element's has that error too, and shifts between like compounds should be surer. On the molecules by which we chose the PAW files, r²SCAN's shifts differed on average from those of all-electron PySCF, whose whole core relaxes, by 0.04 eV for Hf (2%; 3 molecules; 0.25 eV in the final-state part alone), 0.04 eV for N (1%; 8 molecules; 0.02 eV in the final-state part alone), 0.05 eV for C (1%; 10 molecules; 0.03 eV in the final-state part alone), 0.09 eV for Ti (3%; 3 molecules; 0.10 eV in the final-state part alone) and 0.18 eV for Si (7%; 6 molecules; 0.11 eV in the final-state part alone). In tests on Al, Cu or Ru, a line moved by 0.02 eV on average and 0.07 at most with the holes twice as far apart, at the same coverage (6 holes, in PBEsol); by 0.01 eV on average and 0.02 at most with a finer k-mesh (6 holes, in PBEsol); by 0.04 eV on average and 0.14 at most with a cutoff of 600 eV and exact projectors (6 holes, in r²SCAN). At the top of a tall species the holes' distance moved one by 0.11 eV. No thicker slab of a metal was tested. No shift of a surface species from a free molecule was checked against measurements, and such a one also has the error of the face's vacuum level. The lines are for this coverage, and include the field of the species in the other cells. In three PBEsol tests outside metals, a quarter of the coverage moved a line by 0.14 to 0.37 eV, or 14 to 27% of the species' change to the vacuum level. A line also depends on its structure: bonds 0.02 Å shorter moved one molecule's Hf 4f by 0.22 eV.", "substrate": {"about": "Its own lines are of a hole in a supercell of 108 atoms of the bulk crystal, at the slab's calculated lattice. The scales' crystals have lattices of their own, so even a pure metal's line can differ a little from the one that sets its scale.", "binding_energy_eV": {"Ti 2p3/2": {"r²SCAN": 453.35, "RPBE": 453.39, "PBEsol": 453.36}, "Si 2p3/2": {"r²SCAN": 98.97, "RPBE": 99.08, "PBEsol": 99.16}}, "clean_face's_work_function_eV": {"r²SCAN": 3.76, "RPBE": 3.66, "PBEsol": 3.84}, "work_function_with_the_species_in_r²SCAN_eV": 3.18}, "lines": [{"line": "Hf 4f7/2", "atom": "Hf1", "which_is": "Hf in Hf(NMe2)4, bonded to 4 N, and to 2 Si of the surface", "atoms_like_it_with_itself": 1, "bond_lengths_ang": {"N": [2.06, 2.06, 2.35, 2.35], "surface Si": [2.85, 2.86]}, "height_over_the_clean_face's_outermost_heavy_atom_ang": 2.5, "binding_energy_eV": {"r²SCAN": 15.44, "RPBE": 15.3, "PBEsol": 15.18}, "shifts": [{"from": "free Hf(NMe2)4's Hf bonded to 4 N", "eV": {"r²SCAN": -0.99, "RPBE": -1.05, "PBEsol": -0.89}, "initial-state_part_in_r²SCAN_eV": 1.35, "final-state_part_in_r²SCAN_eV": -2.34}], "in_r²SCAN": {"bader_charge_without_and_with_the_hole_e": [2.21, 1.96], "species'_gain_of_bader_electrons_with_the_hole": 1.0, "correction_for_the_hole's_images_already_included_eV": -0.01}}, {"line": "N 1s", "atom": "N2", "which_is": "N in Hf(NMe2)4, bonded to 2 C and Hf, and to Ti of the surface", "atoms_like_it_with_itself": 2, "bond_lengths_ang": {"C": [1.47, 1.48], "Hf": [2.35], "surface Ti": [2.11]}, "height_over_the_clean_face's_outermost_heavy_atom_ang": 2.2, "binding_energy_eV": {"r²SCAN": 398.34, "RPBE": 398.31, "PBEsol": 398.47}, "shifts": [{"from": "free Hf(NMe2)4's N bonded to 2 C and Hf", "eV": {"r²SCAN": -0.86, "RPBE": -0.93, "PBEsol": -0.81}, "initial-state_part_in_r²SCAN_eV": 1.2, "final-state_part_in_r²SCAN_eV": -2.06}], "in_r²SCAN": {"bader_charge_without_and_with_the_hole_e": [-1.31, -1.22], "species'_gain_of_bader_electrons_with_the_hole": 0.53, "correction_for_the_hole's_images_already_included_eV": -0.01}}, {"line": "C 1s", "atom": "C3", "which_is": "C in Hf(NMe2)4, bonded to 3 H and N", "atoms_like_it_with_itself": 8, "bond_lengths_ang": {"H": [1.09, 1.1, 1.1], "N": [1.47]}, "height_over_the_clean_face's_outermost_heavy_atom_ang": 2.8, "binding_energy_eV": {"r²SCAN": 285.58, "RPBE": 285.52, "PBEsol": 285.49}, "shifts": [{"from": "free Hf(NMe2)4's C bonded to 3 H and N (the mean of 8 such atoms, at 290.92 eV in r²SCAN, which lie from 290.85 to 290.98)", "eV": {"r²SCAN": -1.58, "RPBE": -1.66, "PBEsol": -1.55}, "initial-state_part_in_r²SCAN_eV": 0.53, "final-state_part_in_r²SCAN_eV": -2.11}], "in_r²SCAN": {"bader_charge_without_and_with_the_hole_e": [0.33, -0.79], "species'_gain_of_bader_electrons_with_the_hole": 0.47, "range_of_the_like_atoms'_initial-state_shifts_from_this_one_eV": [-0.1, 0.23], "correction_for_the_hole's_images_already_included_eV": -0.02}}, {"line": "N 1s", "atom": "N4", "which_is": "N in Hf(NMe2)4, bonded to 2 C and Hf", "atoms_like_it_with_itself": 2, "bond_lengths_ang": {"C": [1.45, 1.45], "Hf": [2.06]}, "height_over_the_clean_face's_outermost_heavy_atom_ang": 3.6, "binding_energy_eV": {"r²SCAN": 398.23, "RPBE": 398.22, "PBEsol": 398.38}, "shifts": [{"from": "free Hf(NMe2)4's N bonded to 2 C and Hf", "eV": {"r²SCAN": -0.96, "RPBE": -1.02, "PBEsol": -0.9}, "initial-state_part_in_r²SCAN_eV": 0.77, "final-state_part_in_r²SCAN_eV": -1.73}], "in_r²SCAN": {"bader_charge_without_and_with_the_hole_e": [-1.26, -1.18], "species'_gain_of_bader_electrons_with_the_hole": 0.57, "correction_for_the_hole's_images_already_included_eV": -0.06}}, {"line": "Ti 2p3/2", "atom": "Ti5", "which_is": "surface Ti bonded to 8 Si, and to N of the species", "atoms_like_it_with_itself": 2, "bond_lengths_ang": {"Si": "2.64 to 2.93", "species N": [2.11]}, "height_over_the_clean_face's_outermost_heavy_atom_ang": 0.1, "binding_energy_eV": {"r²SCAN": 454.2, "RPBE": 454.16, "PBEsol": 454.13}, "shifts": [{"from": "the substrate's own line", "eV": {"r²SCAN": 0.85, "RPBE": 0.77, "PBEsol": 0.77}, "initial-state_part_in_r²SCAN_eV": 1.15, "final-state_part_in_r²SCAN_eV": -0.3}], "in_r²SCAN": {"bader_charge_without_and_with_the_hole_e": [1.41, 1.0], "correction_for_the_hole's_images_already_included_eV": 0.0}}, {"line": "Si 2p3/2", "atom": "Si6", "which_is": "surface Si bonded to 4 Ti and Si, and to Hf of the species", "atoms_like_it_with_itself": 2, "bond_lengths_ang": {"Ti": [2.55, 2.71, 2.79, 2.84], "Si": [2.57], "species Hf": [2.85]}, "height_over_the_clean_face's_outermost_heavy_atom_ang": 0.0, "binding_energy_eV": {"r²SCAN": 98.97, "RPBE": 99.08, "PBEsol": 99.2}, "shifts": [{"from": "the substrate's own line", "eV": {"r²SCAN": -0.01, "RPBE": 0.0, "PBEsol": 0.04}, "initial-state_part_in_r²SCAN_eV": 0.11, "final-state_part_in_r²SCAN_eV": -0.12}], "in_r²SCAN": {"bader_charge_without_and_with_the_hole_e": [-0.75, -1.17], "correction_for_the_hole's_images_already_included_eV": 0.0}}], "agreement_of_the_functionals": {"shifts_whose_sign_they_agree_on": 5, "shifts_whose_sign_they_disagree_on": 0, "other_shifts_within_0.1_eV_of_zero_in_one_or_more": 1, "their_mean_span": "0.11 eV, or 12% of the shifts' mean size"}, "clean_face's_top_atoms'_binding_energies_in_r²SCAN_eV": ["Si bonded to 2 Si and 4 Ti, 0.1 Å deep: 99.04", "Ti bonded to 8 Si, 0.1 Å deep: 453.74", "Ti bonded to 10 Si, 2.2 Å deep: 453.35", "Ti bonded to 10 Si, 2.1 Å deep: 453.68", "Si bonded to 2 Si and 5 Ti, 2.2 Å deep: 99.11"], "structure": {"about": "In Å, with z along the outward normal. The atoms with lines are numbered, and the rest of the species and the slab's nearest atoms follow.", "cell_ang": [[12.547, 0.0, 0.0], [-1.763, 12.492, 0.0], [0.0, 0.0, 23.0]], "atoms": ["Hf1 0.00 0.00 0.00", "N2 0.57 2.27 -0.23", "C3 -1.85 -2.63 0.37", "N4 1.65 -0.38 1.17", "Ti5 0.47 2.32 -2.34", "Si6 -1.40 0.35 -2.46", "C 0.44 -3.12 0.45", "N -0.55 -2.27 -0.23", "H 0.38 -2.99 1.54", "H 0.26 -4.18 0.24", "H 1.46 -2.88 0.13", "H -2.05 -3.70 0.23", "H -2.67 -2.08 -0.08", "H -1.85 -2.42 1.45", "C 3.06 -0.39 0.88", "C 1.44 -0.84 2.53", "H 3.48 -1.41 0.94", "H 3.26 0.00 -0.12", "H 3.63 0.23 1.59", "H 0.38 -1.00 2.75", "H 1.82 -0.11 3.27", "H 1.95 -1.79 2.72", "C 1.87 2.62 0.37", "C -0.42 3.13 0.45", "H 2.68 2.06 -0.08", "H 1.87 2.41 1.45", "H 2.08 3.69 0.23", "H -1.44 2.89 0.14", "H -0.35 3.00 1.54", "H -0.23 4.19 0.24", "C -3.08 0.39 0.83", "N -1.67 0.39 1.14", "C -1.48 0.86 2.50", "H -3.26 -0.02 -0.17", "H -3.66 -0.22 1.54", "H -3.50 1.42 0.86", "H -0.42 1.02 2.73", "H -2.00 1.81 2.66", "H -1.88 0.14 3.23", "Ti -0.45 -2.32 -2.34", "Ti -1.78 1.55 -4.68", "Si -0.92 -1.02 -4.58", "Si 0.94 1.01 -4.58", "Si -0.34 4.81 -2.58", "Si 3.29 1.61 -2.61", "Si -3.26 -1.62 -2.62", "Si -2.35 2.83 -2.58", "Ti -4.15 0.79 -2.57", "Si 0.01 3.60 -4.65", "Ti 4.17 -0.80 -2.57", "Si 1.42 -0.36 -2.45", "Si 2.38 -2.84 -2.58", "Si 0.36 -4.82 -2.57", "Si 2.22 4.66 -2.58", "Si -2.20 -4.67 -2.58", "Si -3.56 -0.50 -4.70", "Ti 2.71 3.12 -4.60"]}, "run_times": ["the ground state of a slab in VASP, in PBEsol and then RPBE and then r²SCAN (133 atoms): 4,163 s on 16 vCPUs (Intel Xeon).", "a core hole of a slab in VASP, in PBEsol and then RPBE and then r²SCAN, 6 runs (133 atoms): 2,899 to 6,443 s each on 16 vCPUs (AMD EPYC, Intel Xeon)."]}